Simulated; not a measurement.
{"formula": "Th6CoTl2", "space_group": "P-62m", "property": "Bader charges", "method": {"name": "r²SCAN, with Bader's analysis of the density", "program": "our DFT code", "known_error": "In our tests on over 100 crystals, our DFT code's and VASP's mean charges of an element differed by 0.01 e in the median, and by about 0.3 e at most, in perchlorates, where our DFT code's match a calculation with all the electrons."}, "notes": ["Sites are numbered by element in the order of the structure's list, and are given only where an element's atoms differ by 0.05 e or more.", "A Bader charge is not an oxidation state: in a salt it's usually smaller, and in an alloy it also counts how the atoms share the space.", "Our own script averages the atoms' charges, and gives any maximum of the density on a bond between two like atoms of a non-metal or metalloid to those atoms.", "Electrons between the atoms, as in an electride, count as an atom's unless the density has a maximum there.", "The values leave out spin–orbit coupling."], "values": {"mean_charges_e": {"Th": 0.72, "Co": -1.57, "Tl": -1.37}, "charges_of_unlike_sites_e": {"Th1": 0.81, "Th2": 0.63}, "mean_basin_volumes_Å3": {"Th": 29.2, "Co": 20.0, "Tl": 31.3}}, "structure": {"cell": {"a": 8.932, "c": 3.732}, "sites": [["Th", "3f", 0.4004, 0, 0], ["Th", "3g", 0.7639, 0, 0.5], ["Co", "1a", 0, 0, 0], ["Tl", "2d", "1/3", "2/3", 0.5]], "relaxed_in": "r²SCAN", "starting_structure": "a calculated one from the Alexandria database"}, "ground_state": {"method": "r²SCAN", "program": "our DFT code", "energy_above_hull_meV_per_atom": 0, "magnetic_order": "none"}, "run_times": {"this_property": ["Our DFT code, r²SCAN single point with Bader charges (9 atoms, 468 k-points): 83 s on 4 vCPUs (Intel Xeon)."]}}